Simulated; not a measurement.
{"formula": "MgSb2O6", "space_group": "P4_2/mnm", "property": "core-level shift in X-ray photoemission", "of": {"line": "Sb 3d", "reference": "antimony, in space group 166"}, "method": {"name": "r²SCAN without spin–orbit coupling, with a core electron taken out of one atom in a supercell of 72 atoms, and the valence electrons relaxed (ΔSCF). Our own script subtracts the reference crystal's result", "program": "VASP 6.6.1, with our DFT code and pydefect 0.10.1 for a charged supercell's images", "known_error": "In our tests on 16 lines of oxides with a gap, 11 shifts were 0.4 to 1.5 eV above the measured ones, by 1.1 on average, and the others, which were Ti's and those of the narrow-gap Bi₂O₂Se, were up to 0.8 below them."}, "notes": ["The hole leaves the supercell charged. The screening part includes a correction of +0.58 eV for its periodic images, with the electrons' permittivity of 3.7 to 4.0 that our DFT code gives in r²SCAN.", "Counted from the valence band's top, as the known error's measurements of such crystals are too, a shift tells as much of that top as of the atom's charge. Counted from the Fermi level, as most spectra are, the line would lie higher by up to that top's real distance from the conduction band. The top is r²SCAN's, whose error differs between kinds of state, so a small shift between two crystals with unlike tops may be the functional's.", "A positive shift is a higher binding energy than the reference's. The initial-state part is from the level's depth in the ground state, and the screening part is positive where the hole is screened less well than in the reference. Satellites, vibrations and surfaces are left out.", "The level's depth is from the crystal's own cell, and the screening part from two runs of the supercell with the same settings, with the hole and without. There the hole's atom is a species of its own, and the others may have softer PAW files.", "The reference was calculated at its measured structure.", "The remaining notes are on the crystal's structure and ground state.", "The gap in r²SCAN is typically 20 to 30% too narrow, by our tests."], "values": {"binding_energy_from_the_valence_band_top_eV": 528.83, "binding_energy_shift_eV": 0.63, "initial_state_part_eV": -1.18, "screening_part_eV": 1.81, "counted_from": "the valence band's top", "reference_counted_from": "the Fermi level"}, "structure": {"cell": {"a": 4.668, "c": 9.264}, "sites": [["Mg", "2a", 0, 0, 0], ["Sb", "4e", 0, 0, 0.3323], ["O", "4f", 0.3101, 0.3101, 0], ["O", "8j", 0.3016, 0.3016, 0.328]], "relaxed_in": "r²SCAN", "starting_structure": "a measured one from the Crystallography Open Database"}, "ground_state": {"method": "r²SCAN", "program": "our DFT code", "energy_above_hull_meV_per_atom": 0, "magnetic_order": "none"}, "run_times": {"this_property": ["Our DFT code, r²SCAN DFPT permittivity and Born charges with their ground state (18 atoms, 100 k-points, further k-points of its own for the field's response): 20 s on 16 vCPUs (AMD EPYC).", "pydefect, image-charge correction: 1 s on 4 vCPUs (Intel Xeon).", "Its runs, timed or not, include those on its reference."]}}